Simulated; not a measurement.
{"step": "RhF6* → RhF5* + F*", "covered_by": "Rh*, 32 in the cell, or 20.2 a nm²", "face": "MnP-type RhSi(011)", "about": "Part of a network of reactions for the thermal atomic layer deposition of RhSi on itself. The slab was cut from the crystal at rev-vdW-DF2's lattice (a = 5.570, b = 3.107, c = 6.393 Å), and is 7.0 Å thick, with its lowest 50% of atoms held and Si outermost. In rev-vdW-DF2 it had the lowest surface energy of 38 endings of 9 low-index faces that aren't polar, each in its smallest cell, at chemical potentials midway between those of the film's equilibria with its two neighbouring solids. In rev-vdW-DF2's tests of this slab with Cl, CO and an adatom, a finer k-mesh than the energies' moved an energy of adsorption by up to 0.02 eV (1.2%), and more held layers by 0.05 eV (3.8%), where the percentages are of those energies' mean size. The film is taken to be this form of the crystal, though it may grow in another, or be amorphous.", "method": "Plane-wave PAW DFT in our DFT code. rev-vdW-DF2 made the structures and vibrations, from starts that learned potentials proposed, and r²SCAN+rVV10, optB88-vdW and RPBE are single points on those structures. optB88-vdW is close kin to rev-vdW-DF2, so their agreement shows little. RPBE has no dispersion, so it binds large fragments too weakly, to the slab and to each other. A star marks what is adsorbed. Energies are electronic, with no zero-point energy unless they say so. PET-MAD ran with D3 dispersion. The slab is Rh48Si48, with its lowest 48 atoms held, in a cell of 1.58 nm² by 27.5 Å, with a dipole correction. Its k-mesh is 2×2 shifted for structures and 2×2 shifted for energies, which are extrapolated from a Gaussian smearing of 0.2 eV. Each energy had a search for lower electronic states. rev-vdW-DF2's also tested for a magnet, and the other methods have spin only where it found one. In a bond or a structure the slab's atoms are marked (s) and the layer's (l), and z is from the slab's highest atom under the layer alone. Atoms count as bonded within 1.22 times the sum of their covalent radii plus 0.1 Å, and hollows of different stacking aren't told apart. Wavenumbers are with the slab held still, so by the reduced mass the stretch of a bond to one of its atoms is too low, by up to about half where that atom is much the lighter. The layer is held still too, so the stretch of a heavy atom's bond to one of its light atoms can be several times too low. The layer serves as the surface. Its atoms stay near their places in the lowest arrangement found in which all touch the slab, and none of the slab's moves by over about 1.8 Å. Each energy is taken against that layer alone. Whatever the equation names is added to the whole layer. Whether such a layer would form, or last at a process's temperature, isn't tested here. Each reactant and product is at its lowest found, in a cell of its own with the whole layer.", "the_layer_alone_in_rev-vdW-DF2": {"copies_by_their_bonds": {"Rh to 4 Rh and 2 Si": 8, "Rh to 1 Rh and 2 Si": 8, "Rh to 1 Si": 8, "Rh to 1 Rh and 1 Si": 8}, "contacts_of_bonding_length_between_copies": {"Rh–Rh": 96}, "it_rebuilds_the_face": "It moves atoms of the slab by up to about 0.8 Å."}, "search": "The learned potential PET-MAD began 18 scans and 40 guesses with the bonds half made, and refined the lowest. DFT tried 4 of its lowest paths, and a lower one may exist. Moves between sites are taken to be faster than the step.", "known_errors": ["Against 15 barriers of small molecules on Ru, Rh, Ir and NiAl, derived from measurements (three are those of functionals that match molecular beams, one of them RPBE), the mean absolute error was 0.41 eV (46% of the mean size) in rev-vdW-DF2, 0.50 (55%) in r²SCAN+rVV10, 0.35 (39%) in optB88-vdW and 0.16 (18%) in RPBE. On average rev-vdW-DF2 put the 7 from the gas 0.56 eV (77%) too low, the 5 splittings on the surface 0.29 eV (31%) too low and the 3 recombinations 0.28 eV (22%) too high. In rev-vdW-DF2, 29 differences between them of over 0.2 eV (0.87 on average) were 58% off, and 86% had the right sign. So rev-vdW-DF2 missed our pass mark (0.2 eV and 25%, with differences under 50% off and 85% right in sign). RPBE met it. Trends between faces are barely tested. No measured case had a halogen, a precursor or a large ligand, or was on Mo or a silicide.", "In all 26 whole reactions that were checked against tabulated enthalpies (of metal halides, carbonyls and RuO₄), all four methods put the way from the gaseous precursor to the film too far uphill, by a mean 1.6 to 1.9 eV a molecule (47% to 57% of the mean size). Their spread doesn't show this error, and how it's shared among the steps is unknown.", "That check is of clean faces. Among spectators only two values were checked, water's binding among O on Ru and CO's barrier to burning among O on Rh (with 0.44 of a layer, against the measured 0.5), and the mean absolute error was 0.18 eV (20% of the mean size) in rev-vdW-DF2, 0.33 (37%) in r²SCAN+rVV10, 0.18 (21%) in optB88-vdW and 0.27 (30%) in RPBE. These are too few for a pass.", "A lower arrangement may exist. A fragment that is no step's reactant has seldom had such a start.", "Of 161 random states and tops on covered faces, a search twice as long from another seed found one lower by over 0.1 eV for 29 (18%), by 1.12 eV at most, and only a higher one for 25. It found one for 1 of the 2 that had none.", "In 14 random cases with no spin in the narrower cells, VASP's r²SCAN+rVV10 gave the saddles' heights over their two ends within 0.008 eV of this program's on average (1.0% of their mean size), and 0.04 eV at worst."], "outcome": "The top is a saddle that was converged on DFT's forces, with a negative curvature along its mode. DFT relaxations from its two sides gave the structures before and after it. Those could stop at 0.05 eV/Å, so either may be a shelf and no true minimum.", "top_above_the_reactants_eV": {"covered": {"rev-vdW-DF2": 0.3, "r²SCAN+rVV10": 0.27, "optB88-vdW": 0.33, "RPBE": 0.36, "range": "0.09 eV, 29% of their mean size (0.06 eV without RPBE)"}, "clean": {"rev-vdW-DF2": 0.21, "r²SCAN+rVV10": 0.15, "optB88-vdW": 0.18, "RPBE": 0.24}}, "top_above_the_free_molecule_eV": {"covered": {"rev-vdW-DF2": -5.22, "r²SCAN+rVV10": -6.29, "optB88-vdW": -5.45, "RPBE": -4.03, "range": "2.26 eV, 43% of their mean size (1.07 eV without RPBE)", "signs": "agree"}, "clean": {"rev-vdW-DF2": -6.07, "r²SCAN+rVV10": -6.71, "optB88-vdW": -6.41, "RPBE": -5.2}}, "rise_of_the_top_from_the_clean_face_eV": {"rev-vdW-DF2": 0.85, "r²SCAN+rVV10": 0.43, "optB88-vdW": 0.96, "RPBE": 1.17, "range": "0.74 eV, 87% of their mean size (0.53 eV without RPBE)", "signs": "agree"}, "rates": {"about": "By transition-state theory, at kT/h over the highest in free energy of the top and the two sides, with no tunnelling, diffusion or count of equivalent paths. Where two fragments meet, a constant is per site, and is to be multiplied by both coverages. The adsorbate's atoms vibrate harmonically on a rigid slab, with imaginary modes and those under 50 cm⁻¹ raised to that, which understates the entropy of what is loosely bound. They leave out the layer's own vibrations and the entropy of its arrangements. The products apart have no energy here, so no rise to them is counted.", "°C": [200, 300, 400], "forward": {"rev-vdW-DF2_zero_point_change_to_the_top_eV": -0.01, "rev-vdW-DF2_prefactor_over_the_top_at_300_°C_per_s": "4.3e+12", "log10_rate_constant_per_s": {"rev-vdW-DF2": [9.6, 10.1, 10.5], "r²SCAN+rVV10": [9.9, 10.4, 10.7], "optB88-vdW": [9.2, 9.8, 10.3], "RPBE": [8.9, 9.6, 10.0], "range": [1.0, 0.8, 0.7], "range_without_RPBE": [0.7, 0.6, 0.4]}}, "from_the_gas": {"about": "Of an ideal gas that is trapped at every collision, and then either leaves or takes this step, on 15 sites a nm².", "collisions_per_site_and_s_at_10_Pa": [5500.0, 5000.0, 4600.0], "log10_chance_per_collision": {"rev-vdW-DF2": [0.0, 0.0, 0.0], "r²SCAN+rVV10": [0.0, 0.0, 0.0], "optB88-vdW": [0.0, 0.0, 0.0], "RPBE": [0.0, 0.0, 0.0], "range": [0.0, 0.0, 0.0], "range_without_RPBE": [0.0, 0.0, 0.0]}}}, "in_rev-vdW-DF2": {"apart": {"RhF6*": "F to 1 Rh (×4)"}, "along_the_path": {"before": {"eV_against_the_top_on_the_structures_mesh": -0.33, "parting_Rh1–F2_Å": 2.06, "bonded": "F to 1 Rh (×4)"}, "top": {"eV_against_the_top_on_the_structures_mesh": 0.0, "parting_Rh1–F2_Å": 2.75, "bonded": "Rh to 1 Rh; F to 2 Rh (×2); F to 1 Rh (×2)"}, "after": {"eV_against_the_top_on_the_structures_mesh": -1.3, "parting_Rh1–F2_Å": 3.48, "bonded": "Rh to 1 Rh; F to 2 Rh; F to 1 Rh (×4)"}}, "at_the_top": {"bonds_to_the_slab_Å": {"Rh1–Rh(l)": [3.06], "F2–Rh(l)": [2.08, 2.1], "F3–Rh(l)": [2.05], "F4–Rh(l)": [2.11, 2.37], "F7–Rh(l)": [2.06]}, "own_bonds_Å": {"Rh1–F3": 2.01, "Rh1–F4": 2.11, "Rh1–F5": 1.88, "Rh1–F6": 1.88, "Rh1–F7": 2.01}, "bader_charge_e": -1.81, "bader_charges_e": {"Rh1": 1.54, "F2": -0.6, "F3": -0.58, "F4": -0.62, "F5": -0.5, "F6": -0.47, "F7": -0.57}, "work_function_eV": {"the_layer_alone": 5.11, "with_it": 6.37}, "wavenumbers_cm-1": "52i 40 72 87 95 108 133 169 180 195 210 228 285 321 349 395 424 427 439 601 603", "structure_Å": "Rh1 0.00 0.00 4.42; F2 -1.63 -1.93 3.33; F3 1.61 -1.19 4.30; F4 1.13 1.52 3.50; F5 -0.82 -1.27 5.54; F6 0.69 0.94 5.89; F7 -1.70 1.08 4.35; Rh(l) 0.04 0.88 1.50; Rh(l) -1.47 -1.32 1.35; Rh(l) -3.29 -2.84 2.42; Rh(l) 2.33 -2.10 2.61; Rh(l) 0.59 3.24 2.41; Rh(l) -2.50 1.05 2.45"}}, "notes": ["RhF6* is taken as it lands from the gas, with no full bond from its Rh to the slab. A form with one may be much lower, and may be the one in which it lands on another face."], "doubts": ["Some of these results are doubtful; see the notes after them."], "notes_on_the_results": {"doubts": ["In rev-vdW-DF2 1 of 3 starts of RhF6* didn't stay as they were. The lowest of those became RhF5* + F*, 0.98 eV below the given state, which may be short-lived.", "On PET-MAD 75 of 112 starts of RhF6* on the clean face broke up, so it may split as it lands. Its state is only the lowest that stayed whole."]}, "run_times": ["a search for a fragment's layers with the learned potential PET-MAD (132 atoms): 3,037 s on 16 vCPUs (AMD EPYC).", "anneals by molecular dynamics, and relaxations with a learned potential, and not DFT (128 atoms): 124 s on one shared H100.", "relaxations with a learned potential, and not DFT (128 atoms): 2 s on one shared H100.", "rev-vdW-DF2 relaxation of a slab in our DFT code, 5 runs (128 atoms): 194 to 654 s each on 16 vCPUs (AMD EPYC, Intel Xeon).", "rev-vdW-DF2 single point on a slab in our DFT code, with a search for lower electronic states, 4 runs (128 to 135 atoms): 83 to 1,858 s each on 16 vCPUs (AMD EPYC, Intel Xeon).", "a search for a fragment's poses with the learned potential PET-MAD (135 atoms): 1,708 s on 16 vCPUs (Intel Xeon).", "a search for a step's saddles with the learned potential PET-MAD (135 atoms): 1,702 s on 16 vCPUs (Intel Xeon).", "rev-vdW-DF2 search for a saddle and its ends in our DFT code, with the learned potential PET-MAD choosing the steps (135 atoms): 7,729 s on 16 vCPUs (Intel Xeon).", "r²SCAN+rVV10 single point on a slab in our DFT code, with a search for lower electronic states, 2 runs (128 to 135 atoms): 228 to 530 s each on 16 vCPUs (AMD EPYC, Intel Xeon).", "optB88-vdW single point on a slab in our DFT code, with a search for lower electronic states, 2 runs (128 to 135 atoms): 60 to 251 s each on 16 vCPUs (AMD EPYC, Intel Xeon).", "RPBE single point on a slab in our DFT code, with a search for lower electronic states, 2 runs (128 to 135 atoms): 65 to 212 s each on 16 vCPUs (Intel Xeon).", "rev-vdW-DF2 force constants of an adsorbate by finite differences in our DFT code, 2 runs (135 atoms): 1,495 to 1,765 s each on 16 vCPUs (Intel Xeon)."]}